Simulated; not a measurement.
{"formula": "Mn3PaO6", "space_group": "P1", "property": "Bader charges", "method": {"name": "r²SCAN+U (U = 1.7 eV on Mn), with Bader's analysis of the density", "program": "our DFT code", "known_error": "In our tests on over 100 crystals, our DFT code's and VASP's mean charges of an element differed by 0.01 e in the median, and by about 0.3 e at most, in perchlorates, where our DFT code's match a calculation with all the electrons."}, "notes": ["Sites are numbered by element in the order of the structure's list, and are given only where an element's atoms differ by 0.05 e or more.", "A Bader charge is not an oxidation state: in a salt it's usually smaller, and in an alloy it also counts how the atoms share the space.", "Our own script averages the atoms' charges, and gives any maximum of the density on a bond between two like atoms of a non-metal or metalloid to those atoms.", "The values leave out spin–orbit coupling.", "The remaining notes are on the crystal's structure and ground state.", "Few compounds of Pa have been made, so a missing competing phase is likelier than usual.", "In our tests on oxides of divalent Mn or Ni, the gap in r²SCAN with a U was mostly too narrow, by up to 1.8 eV.", "r²SCAN+U can choose the wrong magnetic order, or give one to a crystal that really has none.", "With a U, an order of the d orbitals can distort a crystal far more than it really does."], "caution": "The crystal's structure or ground state is in some doubt; see the notes after the results.", "values": {"mean_charges_e": {"Mn": 1.63, "Pa": 2.91, "O": -1.3}, "charges_of_unlike_sites_e": {"Mn1": 1.78, "Mn2": 1.56, "Mn3": 1.55, "O1": -1.3, "O2": -1.3, "O3": -1.31, "O4": -1.32, "O5": -1.29, "O6": -1.27}, "mean_basin_volumes_Å3": {"Mn": 9.6, "Pa": 15.9, "O": 13.2}}, "structure": {"cell": {"a": 5.359, "b": 5.46, "c": 5.684, "alpha": 61.67, "beta": 89.15, "gamma": 61.54}, "sites": [["Mn", "1a", 0, 0, 0], ["Mn", "1a", 0.211, 0.5667, 0.631], ["Mn", "1a", 0.4804, 0.0182, 0.4623], ["Pa", "1a", 0.6997, 0.5906, 0.1043], ["O", "1a", 0.1046, 0.1003, 0.2606], ["O", "1a", 0.2781, 0.0831, 0.8042], ["O", "1a", 0.405, 0.4776, 0.3124], ["O", "1a", 0.6069, 0.5055, 0.7917], ["O", "1a", 0.801, 0.8267, 0.2762], ["O", "1a", 0.9073, 0.8194, 0.8115]], "relaxed_in": "r²SCAN+U (U = 1.7 eV on Mn)", "starting_structure": "a calculated one from the Alexandria database"}, "ground_state": {"method": "r²SCAN+U", "program": "our DFT code", "energy_above_hull_meV_per_atom": 86, "magnetic_order": "antiferromagnetic"}, "notes_on_the_results": {"notes": ["The remaining notes are on the crystal's structure and ground state.", "The crystal's relaxation began in space group R3 with 10 atoms in the primitive cell, and didn't keep that symmetry.", "Against the structure on which the magnetic orders were first compared, the lowest one's relaxation strains the crystal by up to 3.7% and shifts atoms by up to 0.16 Å."]}, "run_times": {"this_property": ["Our DFT code, r²SCAN+U single point with Bader charges (20 atoms, 168 k-points, spin-polarised): 4.2 min on 16 vCPUs (Intel Xeon)."]}}